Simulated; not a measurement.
{"formula": "NaInNpBr6", "space_group": "P-31c", "property": "orbital make-up of the electronic states", "method": {"name": "r²SCAN+U (U = 1 eV on Np), with Löwdin's projections of the states", "program": "dft", "known_error": "We haven't tested it with a U on an f shell, and without a U another choice of orbitals often changes a share by 10 to 60% of itself, and typically moves a centre by 0.1 eV, or by 0.3 for an early metal's d and 0.7 for a metal's p."}, "notes": ["The DFT code projects the states on free atoms' orbitals, made orthogonal by Löwdin's method, and our own script averages over energy, so counts and shares are approximate.", "A shell's centre is the mean energy of the middle 80% of its filled states, over all its element's atoms, and its marks are the means around their 10% and 90% points. Its count includes its share of the bonds, so a formally empty shell has one too.", "Energies are from the valence-band top, and states are counted down to −12 eV, or −17 for In 5s, In 5p, Np 6d and Br 4p. A shell may have gaps between its marks, so its centre is a mean and needn't be a level. Weight in a distant band can pull a mark far out, and the centre too.", "The U lowers the filled states of the shell that it acts on and raises the empty ones, so these figures depend on its size.", "In reality the 5f states of Np are much changed by spin–orbit coupling and by correlation, which are left out, so their figures are only a rough guide.", "The shares of the highest filled and the lowest empty state are means over any states that are degenerate with them. Those within 0.3 eV can differ, since a flatter band nearby can outweigh that state.", "The rest of the states lies in shells that aren't named, such as most elements' outer s, or in no orbital, as between the atoms. Most metals' empty p shells aren't projected on, so their neighbours' counts and shares take in part of that weight.", "The d shell of Np is wide enough to take in part of the neighbours' states, so its weight in the filled states can be too high.", "These states are calculated without spin–orbit coupling, which would split Br 4p and In 5p.", "The remaining notes are on the crystal's structure and ground state.", "The ground state's moments on neptunium are the spins alone, without the orbital moments that spin–orbit coupling brings. The real moments on neptunium, and their order, may be quite different, or they may vanish.", "r²SCAN+U can choose the wrong magnetic order, or give one to a crystal that really has none."], "caution": "The crystal's structure or ground state is in some doubt; see the notes after the results.", "structure": {"cell": {"a": 7.438, "c": 13.799}, "sites": [["Na", "2c", "1/3", "2/3", 0.25], ["In", "2b", 0, 0, 0], ["Np", "2d", "2/3", "1/3", 0.25], ["Br", "12i", 0.0191, 0.3707, 0.6337]], "relaxed_in": "r²SCAN+U (U = 1 eV on Np)", "starting_structure": "a calculated one from the Alexandria database"}, "values": {"filled_shells": {"In 5s": {"electrons_per_atom": 1.9, "centre_eV": -2.23, "lower_mark_eV": -4.3, "upper_mark_eV": -0.3}, "In 5p": {"electrons_per_atom": 0.8, "centre_eV": null, "lower_mark_eV": null, "upper_mark_eV": -1.8}, "Np 6d": {"electrons_per_atom": 2.2, "centre_eV": null, "lower_mark_eV": null, "upper_mark_eV": -2.1}, "Np 5f": {"electrons_per_atom": 3.8, "centre_eV": -1.91, "lower_mark_eV": -2.5, "upper_mark_eV": -1.1}, "Br 4p": {"electrons_per_atom": 5.3, "centre_eV": -2.26, "lower_mark_eV": -3.4, "upper_mark_eV": -1.3}}, "shares_within_0.3_eV_of_the_valence_band_top_percent": {"Br 4p": 45, "In 5s": 42, "Np 5f": 8, "Np 6d": 2, "the rest": 3}, "shares_within_0.3_eV_of_the_conduction_band_bottom_percent": {"Np 5f": 82, "Br 4p": 15, "In 5s": 1, "In 5p": 1, "the rest": 1}, "shares_of_the_highest_filled_state_percent": {"Br 4p": 46, "In 5s": 40, "Np 5f": 13, "the rest": 2}, "shares_of_the_lowest_empty_state_percent": {"Np 5f": 86, "Br 4p": 11, "In 5p": 1, "the rest": 2}}, "ground_state": {"method": "r²SCAN+U", "program": "dft", "energy_above_hull_meV_per_atom": 109, "magnetic_order": "antiferromagnetic", "kind_of_order_is_decided_in_this_method": false}, "notes_on_the_results": {"notes": ["Part of In 5p lies far down, among the s bands, which pull its lower mark down to −14.4 eV, and can pull its centre too, which comes out at −4.57 eV, so neither is given as a value.", "Part of Np 6d lies far down, among the s bands, which pull its lower mark down to −14.5 eV, and can pull its centre too, which comes out at −4.49 eV, so neither is given as a value.", "The remaining notes are on the crystal's structure and ground state.", "The magnetic order is undecided, since the lowest states are too close to rank with confidence. The spins lie 7.4 Å or more apart and hardly couple, so they would be paramagnetic at all but the lowest temperatures.", "The gap depends on the order: in r²SCAN+U and on the same k-points, another state, with a net moment of 3.0 μB per formula unit, has a gap that is 0.08 eV narrower.", "The electrons with a U may settle in several states, and this is the lowest that a search found in this cell."]}, "run_times": {"this_property": ["r²SCAN+U single point with density of states (18 atoms, 48 k-points, 324-point k-mesh for the density of states, spin-polarised): 3.3 min on 16 vCPUs (Intel Xeon)."]}}